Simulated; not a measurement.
{"title": "Mg(C₅H₅)₂(g) + H* → MgC₅H₅* + C₅H₆(g), at a surface P atom on H-covered GaP(001)-2×2", "sort": "exchange with a surface group", "process": "epitaxy on GaP from the vapour, or its doping, pretreatment or contamination", "equation": "Mg(C₅H₅)₂(g) + H* → MgC₅H₅* + C₅H₆(g)", "surface": "H-covered GaP(001)-2×2: rows of P dimers. One atom of each dimer bears H. The site is a surface P atom. In the equation, * marks a group on the surface.", "molecules": ["magnesocene"], "series": [{"series": "exchange with a surface group, as the reaction changes (crystal: GaP; face: (001)-2×2; cover of the other sites: H; at a surface P atom)", "what_changes": "the reaction", "here": "Mg(C₅H₅)₂(g) + H* → MgC₅H₅* + C₅H₆(g)"}, {"series": "exchange with a surface group, as the crystal changes (reaction: Mg(C₅H₅)₂(g) + H* → MgC₅H₅* + C₅H₆(g); face: (001)-2×2; cover of the other sites: H; at a surface P atom)", "what_changes": "the crystal", "here": "GaP"}], "method": {"slab": "The slab has 7 atomic layers, and was built at the bulk's r²SCAN+rVV10 lattice constants. Its lowest two layers are held, as is the underside's ending of H on three dangling bonds in four. The top's reconstruction and cover were chosen, and weren't tested against others. For this record DFT relaxed all but the 28 held atoms of the slab's 72 (Ga₂₄P₃₂H₁₆), in a periodic cell of 10.87 by 10.87 Å at 90° (1.18 nm²) that is 27.5 Å high.", "dft": "Plane-wave PAW DFT in our DFT code, with a cutoff of 510 eV (around which the plane waves fade out), a 2×2 mesh of k-points shifted from Γ by 0.5 and 0.5 of a step, Gaussian smearing of 0.02 eV and a dipole correction. Each gas is one molecule in a box, at the same cutoff. Structures were converged on r²SCAN+rVV10's own forces, to 0.03 eV/Å unless a doubt says otherwise, by our optimiser, in which a learned potential only chooses the next point. Each energy is then a single point with a search for lower electronic states, magnetic ones included. The values in HSE06-D3(BJ), rev-vdW-DF2, RPBE and ωB97M-V are such single points on r²SCAN+rVV10's structures, and not those methods' own minima or saddles. RPBE has no dispersion term, so can put a state that dispersion binds, as it does a large adsorbed molecule, far too high.", "search": "Paths were searched with the potential PET-MAD (PET-MAD-S 1.6, learned from r²SCAN without spin), with D3(BJ) added. From 3 choices of reacting atoms it relaxed 112 poses with the bonds half made, tried to climb from 16 of them to saddles, and drove the bonds from 10 other starts, and found 25 paths, repeats included. A first search, which drew the gas to the group's own site, gave a higher path. This one drew it to the bare atoms beside that site. 3 of the lowest paths were then tried in DFT. The record gives one that runs downhill from the gas if there is one, and otherwise the lowest, preferring those without side reactions. Each saddle has a negative curvature in DFT, and was followed down on both sides. A lower path, or another reaction altogether, may exist. Any barrier between the gas and the path's start wasn't searched for in DFT.", "zero_point_terms": "They are harmonic, from the vibrations of 18 atoms at and around the reacting bonds, with all the others held. Each is for r²SCAN+rVV10's own states, and needn't suit a method whose value is between others. None is given for a value whose free molecule isn't wholly among those atoms.", "warnings": "The optimiser's points go through the program's interface for dynamics, which can warn of a trajectory's energy whenever the search jumps to an unrelated structure. A real change of electronic state at a given structure shows against its single point, and is then listed as a doubt."}, "known_errors": ["This sort of step hasn't been checked against measurements. Where 17 of our saddles' energies from the gas were set against experiments, mostly for small molecules on silicon and metals, r²SCAN+rVV10 was off by 0.38 eV on average (70% of their mean size), and too low in 16. On the same structures the error was 0.30 eV (55%) in rev-vdW-DF2, 0.28 eV (51%) in RPBE.", "In 94 random steps of this kind, a second search with two to four times the tries found a path more than 0.1 eV lower, or one with no barrier, in 6, where barriers averaged 1.0 eV. Six slower ones hadn't ended, and neither search can find a mechanism that wasn't among its routes.", "On our structures, mostly of non-metals, VASP's single points repeated 133 of r²SCAN+rVV10's barriers to 0.008 eV on average (1% of their mean size), and 159 reaction energies to 0.012 eV (1%). A finer k-mesh moved such values by under 0.01 eV on average (under 1%), and by 0.17 eV at most.", "Energies are electronic ones, extrapolated to no smearing, with no zero-point, thermal or entropy terms and no spin–orbit coupling. They hold for this slab and coverage, and the slab's size wasn't varied for this case."], "reacting_bonds": {"site_and_mechanism": "the molecule's C atom bonds to the surface group's H atom, and the rest of the molecule stays on the surface", "bonds_to_form": ["C74–H71"], "bonds_to_break": ["Mg73–C74", "P4–H71"], "pairs_that_the_search_drew_together": ["Mg73–P5"], "bonds_free_to_break_or_stay": ["Mg73–C75", "Mg73–C76", "Mg73–C77", "Mg73–C78"]}, "outcome": "One saddle was found on the path. The path's largest rise is from the path's start to the products apart.", "values": [{"quantity": "barrier", "definition": "The energy of the saddle less that of the path's start.", "eV": {"r²SCAN+rVV10": 0.73, "HSE06-D3(BJ)": 0.74, "rev-vdW-DF2": 0.64, "RPBE": 0.53, "ωB97M-V": 1.1}, "agreement": "The slab's 4 methods with dispersion span 0.46 eV, or 63% of r²SCAN+rVV10's value.", "zero_point_term_to_add_eV": {"r²SCAN+rVV10": -0.09}}, {"quantity": "saddle's energy from the gas", "definition": "The energy of the saddle less that of the reactants apart. It's negative where the saddle lies below the gas's level.", "eV": {"r²SCAN+rVV10": 0.0, "HSE06-D3(BJ)": -0.22, "rev-vdW-DF2": -0.01, "RPBE": 1.28, "ωB97M-V": 0.24}, "agreement": "The slab's 4 methods with dispersion disagree on the sign, and span 0.46 eV."}, {"quantity": "reverse barrier", "definition": "The energy of the saddle less that of the path's end.", "eV": {"r²SCAN+rVV10": 0.12, "HSE06-D3(BJ)": 0.15, "rev-vdW-DF2": 0.12, "RPBE": 0.1, "ωB97M-V": 0.4}, "agreement": "The slab's 4 methods with dispersion span 0.28 eV, or 233% of r²SCAN+rVV10's value.", "zero_point_term_to_add_eV": {"r²SCAN+rVV10": -0.13}}, {"quantity": "largest rise", "definition": "Each method's own largest rise from one state to a later one, between the reactants and the products, among the states that it calculated. In r²SCAN+rVV10 it's from the path's start to the products apart.", "eV": {"r²SCAN+rVV10": 0.89, "HSE06-D3(BJ)": 0.92, "rev-vdW-DF2": 0.74, "RPBE": 1.28, "ωB97M-V": 1.1}, "agreement": "The slab's 4 methods with dispersion span 0.36 eV, or 40% of r²SCAN+rVV10's value.", "zero_point_term_to_add_eV": {"r²SCAN+rVV10": 0.02}}, {"quantity": "adsorption energy", "definition": "The energy of the path's start less that of the reactants apart. It's negative where the gas binds, before it reacts. Only places near the reacting sites were searched.", "eV": {"r²SCAN+rVV10": -0.73, "HSE06-D3(BJ)": -0.97, "rev-vdW-DF2": -0.65, "RPBE": 0.75, "ωB97M-V": -0.86}, "agreement": "The slab's 4 methods with dispersion agree on the sign, and span 0.32 eV, or 44% of r²SCAN+rVV10's value. RPBE, without dispersion, has the opposite sign to r²SCAN+rVV10."}, {"quantity": "reaction energy", "definition": "The energy of the products apart less that of the reactants apart. It's negative where the step releases energy. The surface after was relaxed from this path's end, and may not be in its lowest form.", "eV": {"r²SCAN+rVV10": 0.17, "HSE06-D3(BJ)": -0.04, "rev-vdW-DF2": 0.1, "RPBE": 0.16, "ωB97M-V": 0.14}, "agreement": "The slab's 4 methods with dispersion disagree on the sign, and span 0.21 eV, or 124% of r²SCAN+rVV10's value. RPBE, without dispersion, has the same sign as r²SCAN+rVV10."}, {"quantity": "reaction energy before anything leaves", "definition": "The energy of the path's end less that of the reactants apart.", "eV": {"r²SCAN+rVV10": -0.12, "HSE06-D3(BJ)": -0.38, "rev-vdW-DF2": -0.12, "RPBE": 1.18, "ωB97M-V": -0.16}, "agreement": "The slab's 4 methods with dispersion agree on the sign, and span 0.26 eV, or 217% of r²SCAN+rVV10's value. RPBE, without dispersion, has the opposite sign to r²SCAN+rVV10."}, {"quantity": "desorption energy of what leaves", "definition": "The energy of the products apart less that of the path's end. It includes the surface's relaxation afterwards, and no barrier to it was searched for.", "eV": {"r²SCAN+rVV10": 0.29, "HSE06-D3(BJ)": 0.33, "rev-vdW-DF2": 0.22, "RPBE": -1.02, "ωB97M-V": 0.3}, "agreement": "The slab's 4 methods with dispersion agree on the sign, and span 0.11 eV, or 38% of r²SCAN+rVV10's value. RPBE, without dispersion, has the opposite sign to r²SCAN+rVV10.", "zero_point_term_to_add_eV": {"r²SCAN+rVV10": -0.01}}], "rate_constants": {"about": "log₁₀ of rates in s⁻¹ over one saddle at one site, by harmonic transition-state theory. Each takes its method's energies, and r²SCAN+rVV10's quantum vibrations of the atoms that the zero-point terms cover, with those under 50 cm⁻¹ raised to that. The spread is that of the methods with dispersion. It isn't the whole error, since tunnelling, other paths, anharmonic motion and the other atoms' entropy are left out. None is given where a barrier is too low for the theory, or from a molecule that the method binds by under 3kT. They haven't been checked against measurements, and aren't rates of growth or etching.", "tables": [{"of": "From the path's start over the saddle. The molecule can desorb instead, so this doesn't rank gases by how readily they react. The products lie above this saddle, so the whole step can be far slower.", "rates": [{"celsius": 400, "log10_per_second": {"r²SCAN+rVV10": 8.0, "HSE06-D3(BJ)": 7.9, "rev-vdW-DF2": 8.7, "RPBE": null, "ωB97M-V": 5.2}, "spread_in_decades": 3.5}, {"celsius": 550, "log10_per_second": {"r²SCAN+rVV10": 8.9, "HSE06-D3(BJ)": 8.8, "rev-vdW-DF2": 9.5, "RPBE": null, "ωB97M-V": 6.6}, "spread_in_decades": 2.9}, {"celsius": 700, "log10_per_second": {"r²SCAN+rVV10": 9.6, "HSE06-D3(BJ)": 9.5, "rev-vdW-DF2": 10.0, "RPBE": null, "ωB97M-V": 7.6}, "spread_in_decades": 2.4}]}, {"of": "Backwards from the path's end over the saddle. The molecule can desorb instead, so this doesn't rank gases by how readily they react.", "rates": [{"celsius": 400, "log10_per_second": {"r²SCAN+rVV10": null, "HSE06-D3(BJ)": null, "rev-vdW-DF2": null, "RPBE": null, "ωB97M-V": 10.5}}, {"celsius": 550, "log10_per_second": {"r²SCAN+rVV10": null, "HSE06-D3(BJ)": null, "rev-vdW-DF2": null, "RPBE": null, "ωB97M-V": 10.9}}, {"celsius": 700, "log10_per_second": {"r²SCAN+rVV10": null, "HSE06-D3(BJ)": null, "rev-vdW-DF2": null, "RPBE": null, "ωB97M-V": 11.2}}]}]}, "notes": ["A separate search over sites and conformers found no product of this equation alone that lies more than 0.05 eV below this path's."], "states": {"about": "All of these are r²SCAN+rVV10's, unless a key names another method. An atom's number is its place in the cell, and a bonded neighbour is any atom within about 1.3 times the sum of the covalent radii, which at a saddle can be a mere contact. Energies count from the surface before the step, with any arriving gas far away. An imaginary wavenumber is from DFT's curvature along a direction that the optimiser's model gave, so its size is a lower limit. Stiff vibrations are the harmonic ones above 1300 cm⁻¹, of the atoms around the reacting bonds alone. Bader's charges are left out where their basins were doubtful, and on a slab with covalent bonds between like atoms, where their signs can mislead. Löwdin's are on another scale, and are too positive by the electrons that their orbitals miss, as their mean shows. A slab's gap and edges are those of the whole thin slab at its k-points, surface states and underside included, so they aren't the material's own. Those points omit Γ, so they can overstate even the slab's gap, and serve only to compare states. Where a molecule has no bound empty level, its LUMO is a state of its box. The dipole is the whole cell's, and is positive where its positive end is on top.", "in_order": [{"state": "the surface before the step", "is": "a minimum", "lengths_Å": {"P4–H71": 1.41}, "stiff_vibrations_per_cm": [2399], "bonded_neighbours_Å": {"P4": "H71 1.41, P5 2.24, Ga14 2.42, Ga12 2.42", "P5": "P4 2.24, Ga16 2.37, Ga13 2.37", "H71": "P4 1.41"}, "loewdin_charges_e": {"P4": 0.18, "P5": -0.14, "H71": 0.06, "mean of all atoms": 0.03}, "gap_eV": {"r²SCAN+rVV10": 1.9, "HSE06-D3(BJ)": 2.47}, "band_edges_from_the_vacuum_eV": {"r²SCAN+rVV10": {"highest_filled": -5.06, "lowest_empty": -3.16}, "HSE06-D3(BJ)": {"highest_filled": -5.36, "lowest_empty": -2.89}}, "dipole_e_Å": -0.25}, {"state": "the arriving gas", "is": "a molecule of MgC₁₀H₁₀", "lengths_Å": {"Mg73–C74": 2.32, "Mg73–C75": 2.32, "Mg73–C76": 2.32, "Mg73–C77": 2.32, "Mg73–C78": 2.32}, "bonded_neighbours_Å": {"Mg73": "10 C at 2.32 to 2.32", "C74": "H79 1.08, C78 1.42, C75 1.42, Mg73 2.32", "C75": "H80 1.08, C76 1.42, C74 1.42, Mg73 2.32", "C76": "H81 1.08, C75 1.42, C77 1.42, Mg73 2.32", "C77": "H82 1.08, C78 1.42, C76 1.42, Mg73 2.32", "C78": "H83 1.08, C74 1.42, C77 1.42, Mg73 2.32"}, "loewdin_charges_e": {"Mg73": 1.8, "C74": -0.29, "C75": -0.3, "C76": -0.3, "C77": -0.3, "C78": -0.3, "mean of all atoms": 0.04}, "homo_lumo_gap_eV": {"r²SCAN+rVV10": 5.24, "HSE06-D3(BJ)": 5.37}}, {"state": "the path's start", "is": "a minimum", "energy_eV": -0.73, "lengths_Å": {"C74–H71": 2.88, "Mg73–C74": 2.39, "P4–H71": 1.41, "Mg73–P5": 2.69, "Mg73–C75": 2.38, "Mg73–C76": 2.36, "Mg73–C77": 2.37, "Mg73–C78": 2.38}, "bonded_neighbours_Å": {"P4": "H71 1.41, P5 2.24, Ga14 2.40, Ga12 2.40", "P5": "P4 2.24, Ga16 2.39, Ga13 2.39, Mg73 2.69", "H71": "P4 1.41", "Mg73": "10 C at 2.36 to 2.46, P5 2.69", "C74": "H79 1.08, C78 1.42, C75 1.42, Mg73 2.39", "C75": "H80 1.08, C74 1.42, C76 1.42, Mg73 2.38", "C76": "H81 1.08, C77 1.42, C75 1.42, Mg73 2.36", "C77": "H82 1.08, C78 1.42, C76 1.42, Mg73 2.37", "C78": "H83 1.08, C77 1.42, C74 1.42, Mg73 2.38"}, "loewdin_charges_e": {"P4": 0.16, "P5": -0.21, "H71": 0.06, "Mg73": 1.72, "C74": -0.29, "C75": -0.29, "C76": -0.29, "C77": -0.28, "C78": -0.29, "mean of all atoms": 0.03}, "gap_eV": {"r²SCAN+rVV10": 1.88, "HSE06-D3(BJ)": 2.45}, "dipole_e_Å": -0.4}, {"state": "the saddle", "is": "a saddle", "energy_eV": 0.0, "lengths_Å": {"C74–H71": 1.37, "Mg73–C74": 3.27, "P4–H71": 1.75, "Mg73–P5": 2.52, "Mg73–C75": 2.95, "Mg73–C76": 2.35, "Mg73–C77": 2.35, "Mg73–C78": 2.95}, "angles_deg": {"Mg73–C74–H71": 78, "P4–H71–C74": 179}, "imaginary_wavenumber_per_cm": 661, "bonded_neighbours_Å": {"P4": "H71 1.75, P5 2.22, Ga14 2.38, Ga12 2.38", "P5": "P4 2.22, Ga16 2.39, Ga13 2.39, Mg73 2.52", "H71": "C74 1.37, P4 1.75", "Mg73": "C77 2.35, C76 2.35, C88 2.37, C87 2.37, C86 2.38, C84 2.38, C85 2.38, P5 2.52", "C74": "H79 1.09, H71 1.37, C78 1.44, C75 1.44", "C75": "H80 1.08, C76 1.39, C74 1.44", "C76": "H81 1.08, C75 1.39, C77 1.45, Mg73 2.35", "C77": "H82 1.08, C78 1.39, C76 1.45, Mg73 2.35", "C78": "H83 1.08, C77 1.39, C74 1.44"}, "loewdin_charges_e": {"P4": -0.02, "P5": -0.27, "H71": 0.15, "Mg73": 1.65, "C74": -0.26, "C75": -0.16, "C76": -0.3, "C77": -0.3, "C78": -0.16, "mean of all atoms": 0.03}, "gap_eV": {"r²SCAN+rVV10": 1.86, "HSE06-D3(BJ)": 2.42}, "dipole_e_Å": 0.06}, {"state": "the path's end", "is": "a minimum", "energy_eV": -0.12, "lengths_Å": {"C74–H71": 1.13, "Mg73–C74": 3.11, "P4–H71": 2.25, "Mg73–P5": 2.51, "Mg73–C75": 2.79, "Mg73–C76": 2.44, "Mg73–C77": 2.54, "Mg73–C78": 2.93}, "bonded_neighbours_Å": {"P4": "P5 2.23, Ga14 2.36, Ga12 2.36", "P5": "P4 2.23, Ga16 2.41, Ga13 2.41, Mg73 2.51", "H71": "C74 1.13", "Mg73": "C86 2.33, C87 2.34, C85 2.36, C88 2.37, C84 2.38, C76 2.44, C77 2.54, P5 2.51", "C74": "H79 1.10, H71 1.13, C78 1.48, C75 1.48", "C75": "H80 1.08, C76 1.37, C74 1.48", "C76": "H81 1.08, C75 1.37, C77 1.46, Mg73 2.44", "C77": "H82 1.08, C78 1.36, C76 1.46, Mg73 2.54", "C78": "H83 1.08, C77 1.36, C74 1.48"}, "loewdin_charges_e": {"P4": -0.15, "P5": -0.28, "H71": 0.21, "Mg73": 1.62, "C74": -0.28, "C75": -0.15, "C76": -0.23, "C77": -0.23, "C78": -0.12, "mean of all atoms": 0.03}, "gap_eV": {"r²SCAN+rVV10": 1.65, "HSE06-D3(BJ)": 2.25}, "dipole_e_Å": 0.58}, {"state": "the surface after the step", "is": "a minimum", "lengths_Å": {"Mg73–P5": 2.59}, "bonded_neighbours_Å": {"P4": "P5 2.29, Ga14 2.39, Ga12 2.39, Mg73 2.51", "P5": "P4 2.29, Ga16 2.37, Ga13 2.37, Mg73 2.59", "Mg73": "C88 2.30, C84 2.31, C86 2.31, C87 2.31, C85 2.31, P4 2.51, P5 2.59"}, "loewdin_charges_e": {"P4": -0.32, "P5": -0.3, "Mg73": 1.63, "mean of all atoms": 0.04}, "gap_eV": {"r²SCAN+rVV10": 1.86, "HSE06-D3(BJ)": 2.43}, "band_edges_from_the_vacuum_eV": {"r²SCAN+rVV10": {"highest_filled": -4.99, "lowest_empty": -3.12}, "HSE06-D3(BJ)": {"highest_filled": -5.3, "lowest_empty": -2.87}}, "dipole_e_Å": -0.2, "other_bonds_since_the_reactants": "P4–Mg73 formed"}, {"state": "the leaving gas", "is": "a molecule of C₅H₆", "lengths_Å": {"C74–H71": 1.1}, "bonded_neighbours_Å": {"H71": "C74 1.10", "C74": "H71 1.10, H79 1.10, C75 1.50, C78 1.50", "C75": "H80 1.08, C76 1.35, C74 1.50", "C76": "H81 1.08, C75 1.35, C77 1.46", "C77": "H82 1.08, C78 1.35, C76 1.46", "C78": "H83 1.08, C77 1.35, C74 1.50"}, "loewdin_charges_e": {"H71": 0.23, "C74": -0.28, "C75": -0.14, "C76": -0.14, "C77": -0.14, "C78": -0.14, "mean of all atoms": 0.04}, "homo_lumo_gap_eV": {"r²SCAN+rVV10": 4.15, "HSE06-D3(BJ)": 5.0}}]}, "structures": {"about": "Positions in Å of the reacting groups and the atoms that hold them, with the vacuum along +z. The slab is periodic in its plane, so two bonded atoms may be printed a cell apart. The minima and saddles are r²SCAN+rVV10's.", "the path's start": "P4 6.30 4.66 14.79; P5 4.73 6.23 15.09; Ga12 5.27 2.78 13.70; Ga13 2.96 5.39 13.72; Ga14 8.17 5.70 13.70; Ga16 5.58 7.98 13.72; H71 6.62 4.34 16.13; Mg73 4.21 7.14 17.57; C74 6.34 6.27 18.25; C75 5.36 5.28 18.52; C76 4.48 5.80 19.50; C77 4.91 7.10 19.83; C78 6.05 7.40 19.06; H79 7.17 6.19 17.56; H80 5.30 4.30 18.08; H81 3.64 5.28 19.93; H82 4.44 7.76 20.55; H83 6.63 8.31 19.09; C84 2.10 8.24 18.09; C85 3.09 9.25 17.95; C86 3.52 9.25 16.61; C87 2.79 8.26 15.91; C88 1.93 7.62 16.83; H89 1.59 7.98 19.00; H90 3.45 9.89 18.73; H91 4.26 9.92 16.18; H92 2.84 8.06 14.85; H93 1.22 6.83 16.61", "the saddle": "P4 6.36 4.60 14.92; P5 4.79 6.17 15.03; Ga12 5.31 2.83 13.73; Ga13 2.96 5.38 13.72; Ga14 8.11 5.65 13.72; Ga16 5.59 7.99 13.71; H71 6.44 4.59 16.67; Mg73 4.21 6.86 17.38; C74 6.49 4.60 18.04; C75 5.16 4.32 18.54; C76 4.68 5.44 19.20; C77 5.71 6.46 19.15; C78 6.80 5.95 18.46; H79 7.25 3.84 17.99; H80 4.64 3.38 18.41; H81 3.74 5.51 19.72; H82 5.66 7.43 19.63; H83 7.72 6.46 18.26; C84 2.29 7.88 18.36; C85 3.29 8.88 18.26; C86 3.56 9.09 16.88; C87 2.72 8.23 16.14; C88 1.94 7.48 17.05; H89 1.86 7.51 19.28; H90 3.75 9.40 19.08; H91 4.26 9.82 16.48; H92 2.69 8.15 15.06; H93 1.18 6.75 16.78", "the path's end": "P4 6.41 4.54 15.01; P5 4.85 6.12 15.07; Ga12 5.34 2.86 13.73; Ga13 2.98 5.38 13.74; Ga14 8.08 5.62 13.73; Ga16 5.59 7.97 13.72; H71 6.57 4.94 17.21; Mg73 4.20 6.99 17.33; C74 6.63 5.30 18.28; C75 5.37 5.13 19.04; C76 4.99 6.34 19.55; C77 5.95 7.35 19.12; C78 6.92 6.75 18.38; H79 7.45 4.68 18.67; H80 4.87 4.18 19.18; H81 4.12 6.53 20.17; H82 5.90 8.40 19.38; H83 7.78 7.22 17.91; C84 2.10 7.71 18.20; C85 3.01 8.79 18.28; C86 3.40 9.15 16.96; C87 2.71 8.28 16.07; C88 1.92 7.39 16.83; H89 1.61 7.22 19.03; H90 3.33 9.28 19.19; H91 4.05 9.96 16.68; H92 2.80 8.29 14.99; H93 1.27 6.62 16.43"}, "run_times": ["relaxations with the learned potential PET-MAD and D3(BJ) (72 atoms): 20 s on 8 vCPUs (AMD EPYC).", "search for the step's paths with the learned potential PET-MAD and D3(BJ), 2 runs (93 atoms): 1,995 to 2,481 s each on 16 vCPUs (AMD EPYC, Intel Xeon).", "r²SCAN+rVV10 relaxation in our DFT code, with the learned potential PET-MAD choosing the steps, 13 runs (72 to 93 atoms): 38 to 331 s each on 16 vCPUs (AMD EPYC, Intel Xeon).", "r²SCAN+rVV10 single point in our DFT code, with a search for lower electronic states, 19 runs (72 to 93 atoms): 80 to 340 s each on 16 vCPUs (AMD EPYC, Intel Xeon).", "r²SCAN+rVV10 relaxation of a molecule in our DFT code, with the learned potential PET-MAD choosing the steps, 3 runs (11 to 21 atoms): 22 to 46 s each on 8 vCPUs (AMD EPYC, Intel Xeon).", "r²SCAN+rVV10 single point of a molecule in our DFT code, with a search for lower electronic states, 3 runs (11 to 21 atoms): 27 to 45 s each on 8 vCPUs (AMD EPYC).", "r²SCAN+rVV10 search for saddles and their ends in our DFT code, with the learned potential PET-MAD choosing the steps, 2 runs (93 atoms): 888 to 1,219 s each on 16 vCPUs (AMD EPYC).", "rev-vdW-DF2 single point of a molecule in our DFT code, with a search for lower electronic states, 3 runs (11 to 21 atoms): 21 to 34 s each on 8 vCPUs (AMD EPYC, Intel Xeon).", "RPBE single point of a molecule in our DFT code, with a search for lower electronic states, 3 runs (11 to 21 atoms): 12 to 21 s each on 8 vCPUs (AMD EPYC, Intel Xeon).", "HSE06-D3(BJ) single point of a molecule in our DFT code, with a search for lower electronic states (21 atoms): 11 s on one H200.", "ωB97M-V single point of a molecule in our DFT code, with a search for lower electronic states (21 atoms): 17 s on one H200.", "HSE06-D3(BJ) single point of a molecule in our DFT code, with a search for lower electronic states, 2 runs (11 atoms): 30 to 39 s each on 8 vCPUs (AMD EPYC, Intel Xeon).", "ωB97M-V single point of a molecule in our DFT code, with a search for lower electronic states, 2 runs (11 atoms): 87 to 99 s each on 8 vCPUs (AMD EPYC, Intel Xeon).", "rev-vdW-DF2 single point in our DFT code, with a search for lower electronic states (72 atoms): 89 s on 16 vCPUs (AMD EPYC).", "RPBE single point in our DFT code, with a search for lower electronic states (72 atoms): 57 s on 16 vCPUs (Intel Xeon).", "HSE06-D3(BJ) single point in our DFT code, with a search for lower electronic states (72 atoms): 16 s on one H200.", "ωB97M-V single point in our DFT code, with a search for lower electronic states (72 atoms): 36 s on one H200.", "rev-vdW-DF2 single points on 4 structures in our DFT code, with a search for lower electronic states, 2 runs (93 atoms): 398 to 738 s each on 16 vCPUs (AMD EPYC, Intel Xeon).", "RPBE single points on 4 structures in our DFT code, with a search for lower electronic states, 2 runs (93 atoms): 320 to 541 s each on 16 vCPUs (AMD EPYC, Intel Xeon).", "HSE06-D3(BJ) single points on 4 structures in our DFT code, with a search for lower electronic states (93 atoms): 68 s on one H200.", "ωB97M-V single points on 4 structures in our DFT code, with a search for lower electronic states (93 atoms): 161 s on one H200.", "r²SCAN+rVV10 force constants by finite differences in our DFT code, 10 runs (72 to 93 atoms): 282 to 2,489 s each on 16 vCPUs (AMD EPYC, Intel Xeon).", "r²SCAN+rVV10 force constants by finite differences in our DFT code, 3 runs (11 to 21 atoms): 207 to 314 s each on 8 vCPUs (AMD EPYC, Intel Xeon).", "HSE06-D3(BJ) single points on 4 structures in our DFT code, with a search for lower electronic states (93 atoms): 75 s on one H100.", "ωB97M-V single points on 4 structures in our DFT code, with a search for lower electronic states (93 atoms): 10,382 s on 16 vCPUs (Intel Xeon).", "search for the lowest product with the learned potential PET-MAD and D3(BJ) (93 atoms): 196 s on 16 vCPUs (Intel Xeon)."]}